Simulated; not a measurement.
{"formula": "NaTlCa2F8", "space_group": "Pmmm", "property": "spin–orbit splittings at the band edges", "method": {"name": "r²SCAN with spin–orbit coupling", "program": "dft", "known_error": "In our tests on 11 semiconductors with no atom heavier than tellurium, r²SCAN's split-off energies were typically 5% under the measured ones (in Carrier and Wei, arXiv:cond-mat/0403409), while its gaps are usually too narrow, and its spin splittings have had only one test against measurement (Sakano et al., arXiv:1205.3005)."}, "notes": ["The bands, and so the gap, were made self-consistent with spin–orbit coupling, with no atom moved.", "The crystal has an inversion, which with time reversal keeps every level twofold, so no band's spins are split.", "Coordinates of k are in the reciprocal axes of the conventional cell.", "The remaining notes are on the crystal's structure and ground state.", "The gap of a halide in r²SCAN is typically 25 to 35% too narrow, by our tests."], "structure": {"cell": {"a": 3.899, "b": 5.415, "c": 7.623}, "sites": [["Na", "1a", 0, 0, 0], ["Tl", "1c", 0, 0, 0.5], ["Ca", "2t", 0.5, 0.5, 0.236], ["F", "2o", 0.5, 0.256, 0], ["F", "2p", 0.5, 0.2417, 0.5], ["F", "4u", 0, 0.2512, 0.271]], "relaxed_in": "r²SCAN", "starting_structure": "a calculated one from the Alexandria database"}, "values": {"r²SCAN_gap_without_the_coupling_eV": 2.95, "r²SCAN_gap_with_the_coupling_eV": 2.97, "valence_top_at": "zone-boundary point k = (0, 0, 0.5)", "conduction_bottom_at": "Γ", "valence_spin_splitting_meV": 0, "valence_spin_splitting_coefficient_α_eV_Å": 0, "conduction_spin_splitting_meV": 0, "conduction_spin_splitting_coefficient_α_eV_Å": 0}, "ground_state": {"method": "r²SCAN", "program": "dft", "energy_above_hull_meV_per_atom": 26, "magnetic_order": "none"}, "notes_on_the_results": {"notes": ["Without the coupling, neither edge is a threefold level that lies clear of the other bands, so no split-off energy is given."]}, "run_times": {"this_property": ["r²SCAN+SOC single point with band energies (12 atoms, 60 k-points, with a search for the band edges over many further k-points): 14 s on 16 vCPUs (Intel Xeon)."]}}